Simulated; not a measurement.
{"formula": "Y6GaTe3S2", "space_group": "C2/m", "property": "Bader charges", "method": {"name": "r²SCAN+rVV10, with Bader's analysis of the density", "program": "our DFT code", "known_error": "In our tests on over 100 crystals, our DFT code's and VASP's mean charges of an element differed by 0.01 e in the median, and by about 0.3 e at most, in perchlorates, where our DFT code's match a calculation with all the electrons."}, "notes": ["A Bader charge is not an oxidation state: in a salt it's usually smaller, and in an alloy it also counts how the atoms share the space.", "Our own script averages the atoms' charges, and gives any maximum of the density on a bond between two like atoms of a non-metal or metalloid to those atoms.", "Electrons between the atoms, as in an electride, count as an atom's unless the density has a maximum there.", "The values leave out spin–orbit coupling."], "values": {"mean_charges_e": {"Y": 1.68, "Ga": -2.3, "Te": -1.45, "S": -1.7}, "mean_basin_volumes_Å3": {"Y": 16.6, "Ga": 34.4, "Te": 39.2, "S": 28.7}}, "structure": {"cell": {"a": 7.138, "b": 12.339, "c": 7.398, "beta": 108.67}, "sites": [["Y", "4i", 0.2613, 0, 0.7857], ["Y", "8j", 0.2379, 0.1666, 0.2151], ["Ga", "2a", 0, 0, 0], ["Te", "2d", 0, 0.5, 0.5], ["Te", "4h", 0, 0.1669, 0.5], ["S", "4g", 0, 0.3337, 0]], "relaxed_in": "r²SCAN+rVV10", "starting_structure": "a calculated one from the Alexandria database"}, "ground_state": {"method": "r²SCAN+rVV10", "program": "our DFT code", "energy_above_hull_meV_per_atom": 13, "magnetic_order": "none"}, "run_times": {"this_property": ["Our DFT code, r²SCAN+rVV10 single point with Bader charges (12 atoms, 288 k-points): 19 s on 16 vCPUs (AMD EPYC)."]}}